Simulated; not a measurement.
{"kind": "the pinning of a ferroelectric domain wall by a point defect", "material": "GaN", "phase": "wurtzite (P6₃mc), whose non-polar parent has flat hexagonal layers. That phase is assumed, and needn't be the stable one, nor switch in practice", "condition": "on its own relaxed lattice", "wall": "180° wall on (21-30), an IDB* with a kink every 2½ cells, whose step moves those kinks", "defect": "Sc in place of Ga paired with a vacancy of N, with a charge of +1", "site": "at (0.333, 0.667, 0) and (0.333, 0.667, −0.5) of the non-polar parent's cell", "method": "Plane-wave PAW DFT at 0 K, with no applied field and no zero-point energy, in our DFT code, whose builds are named with the runs below. The main method is r²SCAN+rVV10, on whose forces the structures were relaxed. The periodic cell has 216 sites and two walls, and is 28 Å long. Its vectors are held at the clean cell's, midway through a step. The defect repeats every 8.4 Å along the wall, one to 87 Å², and every energy is for that area. A uniform background balances its charge, with no correction. Its images make a charged sheet, whose field can attract a wall that is more polarisable than a domain. One wall was put at 8 places, 1.0 Å apart. At each, the defect began on its own site, wherever the switching had carried that, and its diffusion wasn't searched. Deep in a domain the defect lies 8.7 Å or more from either wall. Each time DFT relaxed it, the learned potential PET-MAD then relaxed 11 shaken copies, and DFT tried the lowest other forms that it found, and those from the wall's other places, if any. A wall's stated distance leaves out any slide or lean of under a fifth of a step. At its lowest place, the host's moves and any empty site count from a clean cell whose wall lies only about there, which can shift them by 0.1 Å or more. A climbing elastic band joins each place to the next. It began on the clean wall's path, and on another too where PET-MAD found a lower one from other orders of the moving rows. The values in r²SCAN, PBEsol, LDA and HSE06 are single points on the main method's structures, stretched to each one's own lattice, which tend to agree better than separate relaxations would. Our DFT code's energies are on a shifted 2×2×1 k-mesh, at a cutoff of 540 eV (510 in HSE06). Its search for lower electronic states was on for each of those points. They began as closed shells, and all of the main method's were also tested with spin.", "numerical_checks": "For 55 cases in AlN, GaN and ZnO, a cell of 1.5 or 2 times the area, with longer columns, changed 54 bindings by 0.012 eV on average (7% of their mean size, and 0.15 eV at most, though some under 0.04 eV rose by half or more), and one by 0.22 eV, or 46% (GaN's N vacancy with a charge of +3, which took another form in the wider cell). But the barrier through the defect, less the clean wall's, fell in 46 of the 47 that have one, on average by about 100% of its mean size, and in nine enough to change its sign. For three defects in PbTiO₃, at 2.25 times the area, those two changes were 27% and 87%. For six at HfO₂'s Pbca wall, at twice the area, they were 7% and 104%, and for a charged vacancy the second changed sign. At another of HfO₂'s (010) walls three bindings fell by 8 to 38%, most for a charged vacancy that had held the wall partway through a step. So barriers, and such bindings, hold only for the cell that is named. Other walls of fluorites, and the niobates, hadn't been compared so. In 16 cases VASP's bindings on the same structures differed by 4% on average. Three times as many shaken copies changed none of 15 defects in AlN, HfO₂ and PbTiO₃ by over 1 meV, but shakes can miss a lower form altogether. Only fluorites can have had such starts, and the method says if they did. ", "series": ["The 180° wall on (21-30), an IDB* with a kink every 2½ cells, whose step moves those kinks, in GaN, on its own relaxed lattice, with a defect at (0.333, 0.667, 0) and (0.333, 0.667, −0.5) of the non-polar parent's cell, in a supercell of 216 sites, changing the defect"], "lab_check": "No measured barrier or binding energy was found, nor any directly measured wall energy, so those are unchecked. The main method met five of six marks on walls' structure and gap, which were set beforehand. At GaN's (10-10) wall one domain's Ga layers lie 7.5 pm along c from the other's N layers, against a measured 8 ± 1 (7% less), and the wall expands by 4.7 pm, against 0 ± 4, which is the miss (1.7% of the planes' spacing; Labat et al., doi:10.1021/acsnano.5b03857). That plane is lower than (11-20), as is seen. The gap there is unchanged within 0.4%, where luminescence suggests a fall of 0.55% (arXiv:1607.04036). That met its mark only barely, so small changes of a gap shouldn't be trusted. In GaN with 31% Sc, the steps between facing columns are 2% larger for the metals, and 15% smaller for N, than those imaged in a film that its authors modelled at that share (arXiv:2312.08645).", "frame": "The wall lies in the xy plane, with the domain A above it and B below, and a step moves it upwards, so that B grows. From the non-polar parent, A's cations are shifted against its anions towards +x, and B's towards −x, and at a 90° wall both towards +z as well. A row is a line of atoms along x.", "meanings": "The binding energy is how far the lowest of the wall's places lies below the defect deep in the domain that it prefers. It's about zero or negative for a defect that repels the wall. The highest climb is the largest rise from any place to a later one as the wall passes, where steps beyond those calculated are taken to have the clean barrier.", "binding_energy_eV": {"r²SCAN+rVV10": 0.428, "r²SCAN": 0.417, "PBEsol": 0.41, "LDA": 0.432, "HSE06": 0.424}, "energy_deep_in_B_less_that_deep_in_A_eV": {"r²SCAN+rVV10": -0.056, "r²SCAN": -0.037, "PBEsol": -0.029, "LDA": -0.056, "HSE06": 0.012}, "clean_wall's_barrier_eV": {"r²SCAN+rVV10": 1.138, "r²SCAN": 1.135, "PBEsol": 1.095, "LDA": 1.146, "HSE06": 1.137}, "barrier_of_the_step_through_the_defect_upwards_and_downwards_eV": {"r²SCAN+rVV10": [0.555, 0.55], "r²SCAN": [0.565, 0.556], "PBEsol": [0.523, 0.525], "LDA": [0.541, 0.551], "HSE06": [0.583, 0.568]}, "highest_climb_to_pass_the_defect_upwards_and_downwards_eV": {"r²SCAN+rVV10": [1.565, 1.622], "r²SCAN": [1.552, 1.588], "PBEsol": [1.505, 1.533], "LDA": [1.578, 1.634], "HSE06": [1.573, 1.561]}, "agreement": "The methods agree on the sign of the defect's binding energy to the wall, and span 5% of the largest value. The methods agree on the sign of the barrier of the step through the defect, as the mean of its two directions, less the clean wall's, and span 6% of the largest value. The methods agree on the sign of the highest climb to pass the defect, in the harder direction, less the clean wall's barrier, and span 11% of the largest value.", "as_the_wall_passes": {"states": ["defect deep in A", "wall 3.5 Å below the pair's middle", "top of band 1", "wall 2.4 Å below the pair's middle", "top of band 2", "wall 1.4 Å below the pair's middle", "top of band 3", "wall 0.3 Å below the pair's middle", "top of band 4", "wall 0.7 Å above the pair's middle", "top of band 5", "wall 1.7 Å above the pair's middle", "top of band 6", "wall 2.8 Å above the pair's middle", "top of band 7", "wall 3.8 Å above the pair's middle", "defect deep in B"], "energies_eV": {"r²SCAN+rVV10": [0.0, -0.048, 1.108, -0.016, 0.775, -0.484, 0.666, -0.448, 0.107, -0.444, 0.948, -0.126, 1.032, -0.076, 1.066, -0.068, -0.056], "r²SCAN": [0.0, -0.049, 1.106, -0.011, 0.784, -0.454, 0.691, -0.416, 0.15, -0.406, 0.971, -0.102, 1.054, -0.053, 1.085, -0.048, -0.037], "PBEsol": [0.0, -0.044, 1.066, -0.018, 0.731, -0.439, 0.666, -0.411, 0.111, -0.413, 0.928, -0.1, 1.009, -0.05, 1.048, -0.039, -0.029], "LDA": [0.0, -0.045, 1.117, -0.019, 0.756, -0.488, 0.668, -0.458, 0.083, -0.468, 0.948, -0.129, 1.03, -0.078, 1.071, -0.067, -0.056], "HSE06": [0.0, -0.049, 1.113, 0.002, 0.807, -0.424, 0.724, -0.38, 0.204, -0.364, 1.049, -0.033, 1.13, 0.008, 1.149, 0.001, 0.012]}}, "in_r²SCAN+rVV10": {"clean_wall_energy_mJ_per_m2": 390, "single_domain": {"lattice_Å": {"a": 3.177, "c": 5.174}, "change_of_polarisation_as_the_wall_passes_by_Berry_phases_µC_per_cm2": 268.4}, "deep_in_A": {"Sc in place of Ga": {"distances_to_the_nearest_counter_ions_Å": [2.05, 2.05, 2.05, 2.07, 3.69], "Bader_charge": 1.9}, "a vacancy of N": {"distances_of_the_nearest_counter_ions_from_the_empty_site_Å": [1.97, 1.99, 2.0, 2.0, 3.21]}, "from_the_first_part_to_the_second_Å": [-3.21, 0.0, 0.0], "furthest_move_of_a_host_atom": "N, by 0.12 Å"}, "deep_in_B": {"Sc in place of Ga": {"distances_to_the_nearest_counter_ions_Å": [2.03, 2.03, 2.03, 3.24, 3.67], "Bader_charge": 1.83}, "a vacancy of N": {"distances_of_the_nearest_counter_ions_from_the_empty_site_Å": [1.88, 1.95, 1.96, 1.96, 3.28]}, "from_the_first_part_to_the_second_Å": [-1.88, 0.0, 0.0], "furthest_move_of_a_host_atom": "N, by 0.07 Å"}, "at_the_lowest_of_the_wall's_places": {"Sc in place of Ga": {"distances_to_the_nearest_counter_ions_Å": [2.03, 2.04, 2.04, 2.19, 3.66], "Bader_charge": 1.88}, "a vacancy of N": {"distances_of_the_nearest_counter_ions_from_the_empty_site_Å": [1.8, 1.85, 1.88, 2.64, 3.27]}, "from_the_first_part_to_the_second_Å": [-3.27, 0.0, -0.02], "furthest_move_of_a_host_atom": "Ga, by 0.66 Å"}}, "from_the_last_filled_level_to_the_first_empty_one_on_the_k-mesh_deep_in_A_deep_in_B_and_at_the_lowest_place_eV": {"about": "The charged sheet bends the bands across this cell, which can narrow these by 1 eV or more, and in a squat cell its images can widen them. So they're neither the crystal's gap nor a lone defect's level.", "r²SCAN+rVV10": [2.7, 2.3, 2.86], "HSE06": [3.48, 3.08, 3.66], "with_the_walls_and_no_defect": {"r²SCAN+rVV10": 3.39, "HSE06": 4.23}}, "structure_in_r²SCAN+rVV10": {"about": "The atoms within 3.9 Å of the first-named part of the defect at the lowest of the wall's places, in Å from it.", "atoms": ["Sc 0.000 0.000 0.000", "N -0.095 -0.624 -1.929", "N -0.710 1.883 0.317", "N -0.713 -1.278 1.424", "N 2.193 -0.024 -0.078", "Ga 1.856 -0.638 -1.938", "Ga 2.502 -1.282 1.425", "Ga 2.505 1.889 0.311", "Ga -2.639 1.720 0.275", "Ga -2.641 -1.182 1.307", "Ga -0.083 2.411 2.078", "Ga -0.085 -0.625 3.141", "Ga -0.078 -3.052 1.015", "Ga -0.095 3.046 -1.088", "Ga -0.764 -2.377 -2.234", "Ga -0.772 0.602 -3.246", "N 1.867 2.390 2.051", "N 1.865 -0.612 3.099", "N -0.710 1.185 3.433", "N 1.868 -3.037 0.998", "N 1.881 3.017 -1.083", "N -0.695 -3.598 -0.723", "N -0.143 2.386 -2.910", "Ga -3.326 -0.570 -1.720"]}, "run_times": ["r²SCAN+rVV10 relaxation of the unit cell in our DFT code, with starts or steps proposed by the learned potential PET-MAD, and its Berry phases (4 atoms): 25 s on 8 vCPUs (AMD EPYC).", "r²SCAN+rVV10 relaxations and elastic bands of a clean wall in our DFT code, with starts or steps proposed by the learned potential PET-MAD (108 atoms): 1,706 s on 8 vCPUs (AMD EPYC).", "r²SCAN+rVV10 single points in our DFT code, with a search for lower electronic states (108 atoms): 219 s on 8 vCPUs (AMD EPYC).", "r²SCAN+rVV10 relaxations and elastic bands of the clean wall in the defect's cell, in our DFT code, with starts or steps proposed by the learned potential PET-MAD (216 atoms): 3,558 s on 32 vCPUs (AMD EPYC).", "r²SCAN+rVV10 relaxations of the defect with the wall at one place, in our DFT code, with starts or steps proposed by the learned potential PET-MAD, 10 runs (215 atoms): 149 to 513 s each on 16 vCPUs (AMD EPYC, Intel Xeon).", "r²SCAN+rVV10 relaxations in our DFT code, where the defect's forms at the wall's places differed, from each other's (215 atoms): 665 s on 16 vCPUs (AMD EPYC).", "r²SCAN+rVV10 elastic bands of one step of the wall, in our DFT code, with starts or steps proposed by the learned potential PET-MAD, 7 runs (215 atoms): 1,167 to 2,480 s each on 16 vCPUs (AMD EPYC, Intel Xeon).", "r²SCAN+rVV10 single points in our DFT code, with a search for lower electronic states, 2 runs (215 to 216 atoms): 608 to 5,109 s each on 16 vCPUs (AMD EPYC).", "r²SCAN relaxation of the unit cell in our DFT code, with starts or steps proposed by the learned potential PET-MAD, and its Berry phases (4 atoms): 25 s on 8 vCPUs (AMD EPYC).", "r²SCAN single points in our DFT code, with a search for lower electronic states, 2 runs (215 to 216 atoms): 405 to 2,954 s each on 16 vCPUs (AMD EPYC).", "PBEsol relaxation of the unit cell in our DFT code, with starts or steps proposed by the learned potential PET-MAD, and its Berry phases (4 atoms): 22 s on 8 vCPUs (AMD EPYC).", "PBEsol single points in our DFT code, with a search for lower electronic states, 2 runs (215 to 216 atoms): 394 to 1,011 s each on 16 vCPUs (AMD EPYC).", "LDA relaxation of the unit cell in our DFT code, with starts or steps proposed by the learned potential PET-MAD, and its Berry phases (4 atoms): 28 s on 8 vCPUs (AMD EPYC).", "LDA single points in our DFT code, with a search for lower electronic states, 2 runs (215 to 216 atoms): 319 to 960 s each on 16 vCPUs (AMD EPYC).", "HSE06 relaxation of the unit cell in our DFT code, with starts or steps proposed by the learned potential PET-MAD (4 atoms): 28 s on 8 vCPUs (AMD EPYC).", "HSE06 single points in our DFT code, with a search for lower electronic states, 2 runs (215 to 216 atoms): 190 to 356 s each on one H200."]}